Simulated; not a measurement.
{"formula": "Ag3TaSe4", "space_group": "P-43m", "property": "refractive index and optical absorption", "method": {"name": "r²SCAN+rVV10 by independent particles, moved to HSE06's gap, without excitons, local fields, phonons or spin–orbit coupling", "program": "dft", "known_error": "In our tests on 54 crystals with direct gaps over 1.2 eV, it missed the refractive index measured below the gap by 3% on average, while Abbe numbers were about a quarter too high, and absorption near the edge was often only half the measured."}, "notes": ["The onsets share the error of HSE06's gap. In our tests on nine compounds of Cu with an early transition metal, HSE06 was usually too wide, by 0.3 eV on average, and in two such oxides of Ag it was within 0.25.", "Coordinates of k are in the reciprocal axes of the conventional cell.", "The remaining notes are on the crystal's structure and ground state.", "r²SCAN+rVV10 puts Cu's and Ag's filled d levels too high, so such a compound's gap is typically 0.6 to 1.1 eV too narrow, and can close."], "caution": "Some of these results are doubtful; see the notes after them.", "structure": {"cell": {"a": 6.152}, "sites": [["Ag", "3c", 0, 0.5, 0.5], ["Ta", "1b", 0.5, 0.5, 0.5], ["Se", "4e", 0.2679, 0.2679, 0.2679]], "relaxed_in": "r²SCAN+rVV10", "starting_structure": "a calculated one, made by putting other elements into a structure from the Materials Project or the Crystallography Open Database and relaxing it with the learned potential PET-OMat"}, "values": {"refractive_index_at_long_wavelengths": 2.42, "electronic_permittivity": 5.84, "refractive_index_at_589_nm": 2.62, "abbe_number": null, "onset_of_direct_absorption_at_1_per_μm_eV": 2.99, "onset_above_band_gap_eV": 0.49, "onset_of_direct_absorption_at_10_per_μm_eV": 3.15, "direct_absorption_at_589_nm_per_μm": 0, "efficiency_of_an_ideal_solar_cell_0.5_μm_thick_by_direct_absorption_percent": 3.9}, "ground_state": {"method": "r²SCAN+rVV10", "program": "dft", "energy_above_hull_meV_per_atom": 11, "magnetic_order": "none"}, "notes_on_the_results": {"notes": ["Every transition is moved up by 0.64 eV, which makes the least direct gap 2.93 eV, as in HSE06. The band gap in HSE06 is 2.50 eV, and without phonons nothing is absorbed between the two.", "The transition across r²SCAN+rVV10's least direct gap, at a point near k = (0.5, 0.5, 0.29), is forbidden or nearly so: its Kane energy 2|p|²/m is under 0.01 eV. The first transition at that point whose mean Kane energy is 1 eV or more lies 0.87 eV higher.", "Up to 10 eV, the mean ε₂, smoothed, has peaks of 9.7 at 4.0 eV, 8.4 at 5.0 eV, 5.6 at 6.0 eV and 5.8 at 8.5 eV.", "The index rises by 0.1984 from 656 to 486 nm, for an Abbe number of 8.1, which doesn't count, since with phonons the crystal would absorb some of that light across its indirect gap.", "Sunlight (AM1.5G) offers 6.1 mA/cm² above the band gap of 2.50 eV, of which a film 500 nm thick on a mirror, with no reflection at its front, absorbs 1.9 by direct transitions. With only the radiative loss of a perfect absorber with that gap, a film's efficiency would be 3.9%. With so indirect a gap a real film also absorbs with a phonon's help, as silicon does, and could be far more efficient."]}, "run_times": {"this_property": ["HSE06 single point with band energies (8 atoms, 54 k-points, bands at 3 k-points): 36 s on 16 vCPUs (AMD EPYC).", "r²SCAN+rVV10 single point with independent-particle optics, 2 runs (8 atoms, 5×5×5 k-mesh): 18 s (1 k-point for the optics, 21 empty bands) and 1.9 min (47 empty bands) on 4 vCPUs (AMD EPYC).", "Together these used 18 vCPU-minutes."]}}